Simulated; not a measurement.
{"formula": "CsUO3Cl", "space_group": "P2_1/m", "property": "infrared spectrum", "method": {"name": "r²SCAN, from the harmonic vibrations at Γ and the Born charges", "program": "dft", "known_error": "In our tests of r²SCAN on 200 measured infrared and Raman lines of 41 crystals, half of the frequencies were within 1.6% and nine in ten within 7%, soft ones worst, but no intensity was compared with a measurement."}, "notes": ["By symmetry, the optical modes are 12Ag + 6Bg, seen in Raman spectra alone; and 5Au + 10Bu, seen in infrared spectra alone.", "Only a few kinds of bond are examined in naming a mode's motion, so it may also stretch others.", "The lines are at their harmonic, transverse frequencies. Stability away from Γ wasn't calculated. Intensities are areas, averaged over directions and for a mole of the formula as it's written. A relative one has the largest as 100, and is null where symmetry forbids the line. Brackets give the direction of the field that is absorbed. Only the main shares of the kinetic energy are given.", "In our test on UO₂F₂, two programs' U–O stretches differed by 5 to 7%.", "The values leave out spin–orbit coupling.", "The remaining notes are on the crystal's structure and ground state.", "Where empty 5f levels set the gap, that in r²SCAN can be far narrower than a hybrid functional's, and we haven't tested it against measurement.", "With spin–orbit coupling a gap in r²SCAN is usually too narrow, so it needn't be nearer the real one than the gap without."], "values": {"infrared_active_lines": 15, "strongest_line_cm-1": 365, "its_intensity_km_per_mol": 1254, "total_intensity_km_per_mol": 3557, "highest_polar_longitudinal_frequency_cm-1": 908, "lines": [{"frequency_cm-1": 33, "symmetry": "Ag", "relative_intensity": null, "raman_active": true, "kinetic_energy": "Cs 48%, U 33%"}, {"frequency_cm-1": 41, "symmetry": "Bu (⊥ b)", "relative_intensity": 0, "raman_active": false, "kinetic_energy": "Cs 51%, U 20%, O 17%"}, {"frequency_cm-1": 50, "symmetry": "Bg", "relative_intensity": null, "raman_active": true, "kinetic_energy": "Cs 95%"}, {"frequency_cm-1": 57, "symmetry": "Ag", "relative_intensity": null, "raman_active": true, "kinetic_energy": "Cs 96%"}, {"frequency_cm-1": 61, "symmetry": "Au (∥ b)", "relative_intensity": 0, "raman_active": false, "kinetic_energy": "Cs 69%, U 28%"}, {"frequency_cm-1": 68, "symmetry": "Bu (⊥ b)", "relative_intensity": 1, "raman_active": false, "kinetic_energy": "Cs 53%, U 22%, O 17%"}, {"frequency_cm-1": 83, "symmetry": "Ag", "relative_intensity": null, "raman_active": true, "kinetic_energy": "Cs 53%, U 31%"}, {"frequency_cm-1": 86, "symmetry": "Bg", "relative_intensity": null, "raman_active": true, "kinetic_energy": "U 70%, Cl 20%"}, {"frequency_cm-1": 93, "symmetry": "Bu (⊥ b)", "relative_intensity": 2, "raman_active": false, "kinetic_energy": "Cl 52%, Cs 36%"}, {"frequency_cm-1": 104, "symmetry": "Ag", "relative_intensity": null, "raman_active": true, "kinetic_energy": "Cl 68%, U 15%"}, {"frequency_cm-1": 105, "symmetry": "Au (∥ b)", "relative_intensity": 10, "raman_active": false, "kinetic_energy": "Cl 92%"}, {"frequency_cm-1": 113, "symmetry": "Bg", "relative_intensity": null, "raman_active": true, "kinetic_energy": "Cl 79%, U 19%"}, {"frequency_cm-1": 131, "symmetry": "Ag", "relative_intensity": null, "raman_active": true, "kinetic_energy": "U 66%, O 20%"}, {"frequency_cm-1": 159, "symmetry": "Bu (⊥ b)", "relative_intensity": 4, "raman_active": false, "kinetic_energy": "O 49%, Cl 41%"}, {"frequency_cm-1": 176, "symmetry": "Bu (⊥ b)", "relative_intensity": 9, "raman_active": false, "kinetic_energy": "Cl 68%, O 21%"}, {"frequency_cm-1": 183, "symmetry": "Ag", "relative_intensity": null, "raman_active": true, "kinetic_energy": "O 87%"}, {"frequency_cm-1": 190, "symmetry": "Ag", "relative_intensity": null, "raman_active": true, "kinetic_energy": "O 62%, Cl 37%"}, {"frequency_cm-1": 196, "symmetry": "Ag", "relative_intensity": null, "raman_active": true, "kinetic_energy": "Cl 55%, O 42%"}, {"frequency_cm-1": 214, "symmetry": "Bg", "relative_intensity": null, "raman_active": true, "kinetic_energy": "O 98%"}, {"frequency_cm-1": 216, "symmetry": "Au (∥ b)", "relative_intensity": 1, "raman_active": false, "kinetic_energy": "O 98%"}, {"frequency_cm-1": 245, "symmetry": "Bu (⊥ b)", "relative_intensity": 6, "raman_active": false, "kinetic_energy": "O 90%"}, {"frequency_cm-1": 255, "symmetry": "Au (∥ b)", "relative_intensity": 37, "raman_active": false, "kinetic_energy": "O 90%"}, {"frequency_cm-1": 260, "symmetry": "Bg", "relative_intensity": null, "raman_active": true, "kinetic_energy": "O 93%"}, {"frequency_cm-1": 266, "symmetry": "Ag", "relative_intensity": null, "raman_active": true, "kinetic_energy": "O 70%, U 26%"}, {"frequency_cm-1": 314, "symmetry": "Bu (⊥ b)", "relative_intensity": 0, "raman_active": false, "kinetic_energy": "O 96%"}, {"frequency_cm-1": 365, "symmetry": "Au (∥ b)", "relative_intensity": 100, "raman_active": false, "kinetic_energy": "O 98%"}, {"frequency_cm-1": 452, "symmetry": "Ag", "relative_intensity": null, "raman_active": true, "kinetic_energy": "O 98%"}, {"frequency_cm-1": 478, "symmetry": "Bu (⊥ b)", "relative_intensity": 33, "raman_active": false, "kinetic_energy": "O 93%"}, {"frequency_cm-1": 547, "symmetry": "Bg", "relative_intensity": null, "raman_active": true, "kinetic_energy": "O 100%"}, {"frequency_cm-1": 768, "symmetry": "Bu (⊥ b)", "relative_intensity": 6, "raman_active": false, "kinetic_energy": "O 99%", "motion": "stretches U–O"}, {"frequency_cm-1": 795, "symmetry": "Ag", "relative_intensity": null, "raman_active": true, "kinetic_energy": "O 99%", "motion": "stretches U–O"}, {"frequency_cm-1": 829, "symmetry": "Ag", "relative_intensity": null, "raman_active": true, "kinetic_energy": "O 88%", "motion": "stretches U–O"}, {"frequency_cm-1": 837, "symmetry": "Bu (⊥ b)", "relative_intensity": 73, "raman_active": false, "kinetic_energy": "O 88%", "motion": "stretches U–O"}]}, "structure": {"cell": {"a": 7.835, "b": 4.138, "c": 8.89, "beta": 105.58}, "sites": [["Cs", "2e", 0.148, 0.25, 0.2527], ["U", "2e", 0.3815, 0.25, 0.8309], ["O", "2e", 0.175, 0.25, 0.8894], ["O", "2e", 0.5529, 0.25, 0.0815], ["O", "2e", 0.5742, 0.25, 0.7548], ["Cl", "2e", 0.7796, 0.25, 0.4082]], "relaxed_in": "r²SCAN", "starting_structure": "a measured one from the Crystallography Open Database"}, "ground_state": {"method": "r²SCAN", "program": "dft", "energy_above_hull_meV_per_atom": 0, "magnetic_order": "none"}, "notes_on_the_results": {"notes": ["The Born charges, as means over directions and each element's atoms, are 1.43 for Cs, 5.39 for U, −1.84 for O and −1.30 for Cl. A line's dipole needn't follow from the mean Born charges, since their principal values run from 1.23 to 1.78 for Cs, from 4.24 to 7.18 for U, from −4.90 to −0.40 for O and from −1.64 to −0.63 for Cl."]}, "run_times": {"this_property": ["r²SCAN DFPT Γ-point phonons, permittivity and Born charges with their ground state (12 atoms, 60 k-points, 240-point k-mesh for the field's response in a reduced basis, 720-point k-mesh for the sum of the electric susceptibility): 7.0 min on 16 vCPUs (AMD EPYC)."]}}